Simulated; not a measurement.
{"formula": "Cd4TeSe3", "space_group": "P-43m", "property": "point defect", "of": {"defect": "F on Te's site"}, "method": {"name": "DD-RSH-CAM supercell at one k-point, with the atoms relaxed from where r²SCAN+rVV10 left them after a search in PBEsol, and corrected for its size, with r²SCAN+rVV10's changes of energy in a larger supercell of 96 atoms", "program": "VASP 6.6.1, with our DFT code for the band gap and the permittivities, and pydefect 0.10.1 for the correction", "known_error": "Seventeen donors' levels were 0.19 eV from measured ones on average, but the six deeper than 0.1 eV were 0.4 off and the worst 1.7; those tests had no larger supercell and no relaxation in the hybrid."}, "notes": ["Charges from +1 to −1 were calculated, in a supercell of 48 atoms whose images lie 10.7 Å apart. There, at one mean-value k-point, away from Γ, VASP relaxed nine defect structures with PBEsol, and then, with r²SCAN+rVV10, the best at each charge that the defect held. A relaxation stops, often at its first step in the second functional, once it is predicted to gain under 4 meV more in the first or 8 meV in the second, and that gain is counted. One that runs out of steps may have up to 50 meV left. The size correction (after Kumagai and Oba) uses a static permittivity of 10.2.", "A DX centre isn't ruled out, since the search has missed that deep state of charge −1 in other such donors. Only the nearest neighbours are listed, so longer bonds may be left out.", "A shallow level's depth isn't the hybrid's own, since the model takes its mass and permittivity from the study in r²SCAN.", "The remaining notes are on the crystal's structure and ground state.", "Without spin–orbit coupling, a narrow gap in r²SCAN+rVV10 of a compound of Sb, Te, Hg or Tl can be too wide as well as too narrow.", "With spin–orbit coupling a gap in r²SCAN+rVV10 is usually too narrow, so it needn't be nearer the real one than the gap without."], "caution": "Some of these results are doubtful; see the notes after them.", "structure": {"cell": {"a": 6.206}, "sites": [["Cd", "4e", 0.2589, 0.2589, 0.2589], ["Te", "1a", 0, 0, 0], ["Se", "3c", 0, 0.5, 0.5]], "relaxed_in": "r²SCAN+rVV10", "starting_structure": "an ordered model of a disordered alloy, made by putting other elements into a structure from the Materials Project or the Crystallography Open Database and relaxing it with the learned potential PET-OMat"}, "values": {"host_band_gap_eV": 1.84, "stable_charges": [1, 0], "further_charges_may_be_stable": true, "transition_levels": [{"charges": "+1/0", "above_valence_band_eV": 1.83, "below_conduction_band_eV": 0.01, "kind": "shallow donor"}]}, "ground_state": {"method": "r²SCAN+rVV10", "program": "our DFT code", "energy_above_hull_meV_per_atom": 11, "magnetic_order": "none"}, "notes_on_the_results": {"notes": ["VASP then relaxed the perfect cell and three of the defect's structures in DD-RSH-CAM, on the same lattice but without dispersion forces. The perfect cell's atoms hardly moved. The valence-band top is the perfect cell's highest level, moved by r²SCAN's step from its k-point to the true top, and the gap of 1.8 eV is DD-RSH-CAM's by our DFT code. These values leave out spin–orbit coupling, which narrows the ground state's gap by 0.16 eV. DD-RSH-CAM's share of exact exchange falls from 100% at short range to 15% at long range, which is the inverse of the crystal's electronic permittivity, and is half way between at 0.4 Å.", "With r²SCAN+rVV10, VASP also relaxed the states that are stable or nearly so in a larger supercell, of 96 atoms whose images lie 15.2 Å apart, and corrected them likewise. That changed their energies by +0.02 eV at +1 and −0.10 eV at −1. DD-RSH-CAM wasn't run in that cell, and its energies at those charges are given the same changes.", "As the Fermi level rises through the gap, the defect's charge goes from +1 to 0. (+1/0) is shallow: no deeper state of its electron was found, and a hydrogen-like model with a calculated band mass of 0.11 free-electron masses binds it by roughly 0.014 eV. No negative state was found to be stable in the gap (though the crossing (+1/−1) lies only 0.06 eV inside the conduction band).", "Counting from the valence-band top, the study from r²SCAN+rVV10's energies, in HSE06's gap of 1.4 eV, has (+1/0) shallow, about 0.014 eV from the conduction-band bottom by a hydrogen-like model.", "At a charge of +1, it has 3 Cd at 2.38 Å, where Te had 4 Cd at 2.78 Å, and lies 0.5 Å off the site.", "At a charge of −1 it can rearrange, but the best such structure that was found misses being stable by 0.14 eV where it comes nearest: it has 3 Cd at 2.19 to 2.77 Å, where Te had 4 Cd at 2.78 Å, and lies 1.2 Å off the site, and 2 Cd atoms have moved 0.8 to 1.0 Å towards the defect's site.", "The defect's own relaxation in DD-RSH-CAM gained 0.01 eV at +1, 0.00 eV at 0 and 0.02 eV at −1.", "Another form of this crystal is 3 meV per atom lower, so this one may be unstable to a distortion that this supercell can't hold."]}, "run_times": {"this_property": ["Our DFT code, r²SCAN DFPT permittivity and Born charges with their ground state (8 atoms, 5×5×5 k-mesh, 7×7×7 k-mesh for the density and further k-points of its own for the field's response): 64 s on 16 vCPUs (AMD EPYC).", "Our DFT code, RPA@r²SCAN dielectric matrix at one q-point with its ground state (8 atoms, 4 k-points, 997 empty bands, 150 eV screening cutoff): 13 s on 16 vCPUs (AMD EPYC).", "Our DFT code, DD-RSH-CAM single point (8 atoms, 54 k-points): 17 s on 16 vCPUs (AMD EPYC).", "Our DFT code, DD-RSH-CAM's screened stand-in single point with band energies (8 atoms, 54 k-points, bands at 1 k-point): 37 s on 16 vCPUs (Intel Xeon).", "Our DFT code, r²SCAN single point, 2 runs (8 atoms): 8 s (54 k-points) and 12 s (256 k-points) on 4 vCPUs (AMD EPYC).", "Our DFT code, r²SCAN single point with band energies, 3 runs (8 atoms, 5×5×5 k-mesh): from 9 s (bands at 2 k-points) to 17 s (bands at 36 k-points) on 4 vCPUs (AMD EPYC), summing to 36 s.", "Our DFT code, HSE06 single point with band energies (8 atoms, 54 k-points, bands at 1 k-point): 26 s on 16 vCPUs (AMD EPYC).", "Our DFT code, r²SCAN DFPT Γ-point phonons, permittivity and Born charges with their ground state (8 atoms, 5×5×5 k-mesh, 7×7×7 k-mesh for the density and further k-points of its own for the field's response): 76 s on 16 vCPUs (AMD EPYC).", "pydefect, finite-size charge corrections, 15 runs: 2 to 3 s each on 4 vCPUs, summing to 37 s.", "Its runs, timed or not, include those on the perfect crystal, and the semilocal search for the defect's structures."]}}